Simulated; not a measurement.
{"formula": "Ti4Nb3Al", "space_group": "P4/mmm", "property": "electric field gradients and quadrupole couplings", "method": {"name": "r²SCAN", "program": "dft", "known_error": "In our tests on 74 crystals, none a known magnet or with a U, 83 quadrupole couplings lay typically 10% from the measured ones, but small ones can be far off, and in four salts with nearly degenerate d orbitals Fe's Mössbauer splittings were mostly 1.6 to 3 times too large."}, "notes": ["The gradients are for atoms at rest. Vzz is the tensor's principal value of largest size. A coupling is the size of eQVzz/h, for the isotope's tabulated quadrupole moment Q (Stone, IAEA, INDC(NDS)-0833, 2021). A site's number counts its element's sites in the structure's order.", "The gradients are those of the magnetic state, whose order, uneven filling of the orbitals or slight distortion can give a site a gradient or an asymmetry that the structure's symmetry forbids. Where it makes a site's atoms differ, the largest is given. An NQR line leaves out the hyperfine field of that order, which would split it.", "The remaining notes are on the crystal's structure and ground state.", "r²SCAN can give a metal moments that are too large, or that the real one lacks, and can choose the wrong order."], "caution": "Some of these results are doubtful; see the notes after them.", "structure": {"cell": {"a": 4.587, "c": 6.551}, "sites": [["Ti", "4i", 0, 0.5, 0.247], ["Nb", "1a", 0, 0, 0], ["Nb", "1b", 0, 0, 0.5], ["Nb", "1c", 0.5, 0.5, 0], ["Al", "1d", 0.5, 0.5, 0.5]], "relaxed_in": "r²SCAN", "starting_structure": "a calculated one from the Alexandria database"}, "values": {"sites": {"Ti": {"Vzz_1e21_V_per_m2": -0.88, "asymmetry": 0.11, "isotope": "49Ti", "quadrupole_coupling_size_MHz": 5.24, "highest_NQR_line_MHz": 1.12}, "Nb1": {"Vzz_1e21_V_per_m2": -0.83, "asymmetry": 0.0, "isotope": "93Nb", "quadrupole_coupling_size_MHz": 6.41, "highest_NQR_line_MHz": 1.07}, "Nb2": {"Vzz_1e21_V_per_m2": -8.24, "asymmetry": 0.0, "isotope": "93Nb", "quadrupole_coupling_size_MHz": 63.8, "highest_NQR_line_MHz": 10.6}, "Nb3": {"Vzz_1e21_V_per_m2": 4.1, "asymmetry": 0.0, "isotope": "93Nb", "quadrupole_coupling_size_MHz": 31.7, "highest_NQR_line_MHz": 5.29}, "Al": {"Vzz_1e21_V_per_m2": 0.02}}}, "ground_state": {"method": "r²SCAN", "program": "dft", "energy_above_hull_meV_per_atom": 58, "magnetic_order": "antiferromagnetic"}, "notes_on_the_results": {"notes": ["By Löwdin's projections, Al's p orbital along the axis of Vzz holds 0.92 electrons, and the two across it 0.91 each on average. These counts move charge from anions to cations, so they compare only between sites with like neighbours, and to about 0.03 electron. In our tests an imbalance of under 0.2 electron followed the gradient poorly.", "At Ti, Nb1, Nb2 and Nb3, a coarser mesh of k-points may change the gradient by up to a quarter, or by 0.04 × 10²¹ V/m² where it is small.", "At Al the asymmetry comes out as 0.00, with Vzz along c, and 27Al's coupling and highest NQR line as 0.059 and 0.018 MHz. Only Vzz is given as a value, and it shows only that the gradient is near zero, since in a metal so small a one may be mostly the k-mesh's noise."]}, "run_times": {"this_property": ["r²SCAN single point with electric field gradients, 2 runs (8 atoms, spin-polarised): 59 s (1,372 k-points) and 1.7 min (2,916 k-points) on 16 vCPUs (AMD EPYC).", "r²SCAN single point (8 atoms, 640 k-points, spin-polarised): 1.7 min on 4 vCPUs (AMD EPYC).", "Together these used 49 vCPU-minutes."]}}